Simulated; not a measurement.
{"formula": "Pd12AgAl3", "space_group": "P4/mmm", "property": "Bader charges", "method": {"name": "r²SCAN, with Bader's analysis of the density", "program": "our DFT code", "known_error": "In our tests on over 100 crystals, our DFT code's and VASP's mean charges of an element differed by 0.01 e in the median, and by about 0.3 e at most, in perchlorates, where our DFT code's match a calculation with all the electrons."}, "notes": ["Sites are numbered by element in the order of the structure's list, and are given only where an element's atoms differ by 0.05 e or more.", "A Bader charge is not an oxidation state: in a salt it's usually smaller, and in an alloy it also counts how the atoms share the space.", "Our own script averages the atoms' charges, and gives any maximum of the density on a bond between two like atoms of a non-metal or metalloid to those atoms.", "Electrons between the atoms, as in an electride, count as an atom's unless the density has a maximum there."], "values": {"mean_charges_e": {"Pd": -0.46, "Ag": 0.16, "Al": 1.77}, "charges_of_unlike_sites_e": {"Pd1": -0.12, "Pd2": -0.53, "Pd3": -0.48, "Pd4": -0.36, "Pd5": -0.61, "Al1": 1.73, "Al2": 1.79}, "mean_basin_volumes_Å3": {"Pd": 16.6, "Ag": 15.0, "Al": 7.1}}, "structure": {"cell": {"a": 3.917, "c": 15.375}, "sites": [["Pd", "1a", 0, 0, 0], ["Pd", "1b", 0, 0, 0.5], ["Pd", "2g", 0, 0, 0.2535], ["Pd", "4i", 0, 0.5, 0.132], ["Pd", "4i", 0, 0.5, 0.3765], ["Ag", "1c", 0.5, 0.5, 0], ["Al", "1d", 0.5, 0.5, 0.5], ["Al", "2h", 0.5, 0.5, 0.2531]], "relaxed_in": "r²SCAN", "starting_structure": "a calculated one from the Alexandria database"}, "ground_state": {"method": "r²SCAN", "program": "our DFT code", "energy_above_hull_meV_per_atom": 49, "magnetic_order": "none"}, "run_times": {"this_property": ["Our DFT code, r²SCAN single point with Bader charges (16 atoms, 864 k-points): 27 s on 16 vCPUs (Intel Xeon)."]}}